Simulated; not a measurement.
{"formula": "CrCl3", "space_group": "C2/m", "property": "relaxed structure and ground state", "method": {"name": "HSEsol", "program": "dft", "in_general": "The crystal is relaxed with density functional theory in a plane-wave PAW code, using HSEsol, a hybrid of PBEsol with a quarter of exact exchange at short range, with spin. DFT starts from a learned potential's guess (PET-MAD or PET-OMat) where that lies near the starting structure, and from the starting structure too where the guess goes far. A few collinear magnetic orders are tried wherever a moment survives, and the relaxation keeps the starting symmetry unless such an order lowers it. All this is at 0 K, for perfectly ordered crystals, without zero-point energy, spin–orbit coupling, a Hubbard U or long-range dispersion forces. Here r²SCAN relaxes each crystal first and searches its magnetic orders. HSEsol then relaxes it again on a coarser k-mesh, and its energy is corrected to the usual mesh by the change that r²SCAN shows between the two. In HSE06, where we tested it, that leaves an error of about 2 meV per atom in an insulator, and up to 20 in a metal. Where both functionals give a crystal no moments and a gap of over 0.15 eV, and r²SCAN shows that the coarser mesh displaces its structure, that is corrected in the same way.", "caveats": ["HSEsol keeps HSE06's screening length, which HSE06's authors chose partly by its agreement with 13 solids' measured band gaps, and this crystal may have been among them.", "An early structure has it in P3₂12. This is the accepted one at room temperature, in C2/m."]}, "values": {"volume_Å3_per_atom": 23.84, "density_g_per_cm3": 2.76, "formation_energy_eV_per_atom": -1.48, "band_gap_eV": 3.92, "least_direct_gap_eV": 4.02, "magnetic_order": "ferromagnetic", "net_spin_moment_μB_per_formula_unit": 3.0, "largest_atomic_spin_moment_μB": 2.73}, "structure": {"cell": {"a": 5.944, "b": 10.294, "c": 6.514, "beta": 106.91}, "sites": [["Cr", "4g", 0, 0.1667, 0], ["Cl", "4i", 0.2106, 0, 0.2119], ["Cl", "8j", 0.2459, 0.3216, 0.2117]], "relaxed_in": "HSEsol", "starting_structure": "a calculated one from the Materials Project", "before_relaxation": {"space_group": "C2/m", "cell": {"a": 6, "b": 10.383, "c": 6.29, "beta": 107.49}, "sites": [["Cr", "4g", 0, 0.1667, 0], ["Cl", "4i", 0.2135, 0, 0.2234], ["Cl", "8j", 0.2481, 0.3222, 0.2224]]}}, "notes_on_the_results": {"notes": ["Relaxed CrCl₃: space group C2/m, 8 atoms in the primitive cell, 23.84 Å³ per atom, 2.76 g/cm³", "Neighbours: Cr has 6 Cl at 2.33 Å [CrCl₆ octahedron, angles 85 to 93°]. Cl1 has 2 Cr at 2.33 Å (95° apart). Cl2 has 2 Cr at 2.33 Å (95° apart). The shortest Cr–Cr distance is 3.43 Å.", "The strongest bonds, judged by their lengths, form layers, and the shortest contact between those is Cl–Cl at 4.02 Å.", "Formation energy: −1.480 eV per atom, from antiferromagnetic bcc Cr (space group Im-3m) and Cl₂ molecules.", "Magnetism: undecided, since HSEsol can't rank its best parallel and opposed orders. The results here are for the one that is ferromagnetic, with a net moment of 3.00 μB per formula unit (μ₀M = 0.367 T). The moments within atomic spheres, whose radii are about 0.4 of each atom's shortest bond and so grow with it, are Cr 2.73 μB. r²SCAN searched the magnetic orders from 15 collinear starts, and its best with opposed spins was then relaxed in HSEsol, as were parallel spins. In HSEsol it lies 0.1 meV per Cr below them, which is too little to rank them. In r²SCAN itself, the best order with opposed spins lies within 0.1 meV per Cr of parallel spins.", "r²SCAN had relaxed the crystal to 23.56 Å³ per atom.", "Band gap (HSEsol): 3.92 eV, indirect, from the zone-boundary point k = (0, 1, 0) to a point near k = (0.15, 1, 0.36). Both edges belong to the majority spin. The least direct gap within one spin is 4.02 eV, at the zone-boundary point k = (0, 1, 0). On this structure r²SCAN's gap is 2.51 eV, and its least direct gap within one spin is 2.61 eV. Here k is in the reciprocal axes of the conventional cell."]}, "run_times": {"this_calculation": ["r²SCAN single point, 21 runs: from 4 s (8 atoms, 32 k-points, light settings) to 9 s (16 atoms, 24 k-points, spin-polarised, light settings) on 4 vCPUs (AMD EPYC), summing to 2.1 min.", "r²SCAN single point, 4 runs (spin-polarised): from 5 s (32 atoms, 12 k-points, light settings) to 11 s (8 atoms, 192 k-points) on 16 vCPUs, summing to 31 s.", "r²SCAN relaxation, 4 runs (spin-polarised): from 6 s (8 atoms, 192 k-points, 2 steps) to 16 s (8 atoms, 216 k-points, 2 steps) on 16 vCPUs, summing to 50 s.", "HSEsol single point, 4 runs (spin-polarised): from 47 s (8 atoms, 30 k-points) to 8.0 min (16 atoms, 15 k-points) on 16 vCPUs, summing to 16 min.", "PBEsol+U single point, 2 runs (spin-polarised): 4 s (16 atoms, 9 k-points) and 5 s (8 atoms, 18 k-points) on 4 vCPUs (AMD EPYC).", "HSEsol relaxation, 2 runs (spin-polarised, 8 steps): 7.0 min (8 atoms, 30 k-points) and 13 min (16 atoms, 15 k-points) on 16 vCPUs (AMD EPYC).", "r²SCAN single point with band energies, 3 runs (8 atoms, 192 k-points, spin-polarised): from 6 s (bands at 44 k-points) to 13 s (bands at 67 k-points) on 16 vCPUs, summing to 32 s.", "HSEsol single point with band energies (8 atoms, 36 k-points, bands at 6 k-points, spin-polarised): 72 s on 16 vCPUs (AMD EPYC).", "Together these used 10 vCPU-hours."]}}